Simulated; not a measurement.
{"formula": "PuPoO4", "space_group": "I4_1/amd", "property": "magnetic ground state among collinear orders", "method": {"name": "r²SCAN", "program": "dft", "known_error": "On compounds of Ce, Yb and the actinides in our tests, it told rightly whether a magnet has a net moment or is an antiferromagnet in 29 of 41, and gave moments to 30 of 43 that have no magnetic order."}, "notes": ["The moments are spins alone, and a site's is that within a sphere whose radius is about 0.4 of its atom's shortest bond.", "The values with spin–orbit coupling rest on a further run, with no atom moved and the spins started along c. All the others leave it out. A small change in an actinide's spin doesn't show that the coupling matters little.", "Nearly all the compounds of Po from which the hull is built are copies of like elements' compounds, so a missing competing phase is likelier than usual.", "A partly filled 5f shell has several states in r²SCAN, and a calculation can end in one that is up to 0.1 eV per atom above the lowest, with another gap and another ranking of the magnetic orders.", "The moments on plutonium are the spins alone, without the orbital moment, which opposes the spin and is usually as large or larger. The real moments on plutonium, and their order, may be quite different, or they may vanish.", "r²SCAN puts the filled 5f levels of plutonium too high and the empty ones too low, so the real gap may be much wider than r²SCAN's, as it was by 1.5 to 2 eV in our tests of three dioxides."], "caution": "Some of these results are doubtful; see the notes after them.", "values": {"magnetic_order": "antiferromagnetic", "kind_of_order_is_decided_in_this_method": true, "net_moment_μB_per_formula_unit": 0.0, "site_moments_μB": {"Pu": [3.61, -3.61]}, "with_spin_orbit": {"sizes_of_spin_moments_μB": {"Pu": 3.45}}, "without_it_on_the_same_k_points": {"sizes_of_spin_moments_μB": {"Pu": 3.61}}, "list_of_orders_from_another_structure_or_filling": [{"order": "the ground state's order (spins opposed in 3/4 of the Pu–Pu pairs at 3.83 Å and half at 5.43 Å)", "energy_meV_per_magnetic_atom": -236}, {"order": "spins opposed in half of the Pu–Pu pairs at 3.83 Å and none at 5.43 Å", "energy_meV_per_magnetic_atom": -206}, {"order": "spins opposed in 1/4 of the Pu–Pu pairs at 3.83 Å and half at 5.43 Å", "energy_meV_per_magnetic_atom": -206}, {"order": "spins opposed in all of the Pu–Pu pairs at 3.83 Å and none at 5.43 Å", "energy_meV_per_magnetic_atom": -205}, {"order": "parallel spins", "energy_meV_per_magnetic_atom": 0}]}, "structure": {"origin_choice": 2, "cell": {"a": 5.435, "c": 10.808}, "sites": [["Pu", "4a", 0, 0.75, 0.125], ["Po", "4b", 0, 0.25, 0.375], ["O", "16f", 0.2493, 0, 0]], "relaxed_in": "r²SCAN", "starting_structure": "a calculated one, made by putting other elements into a structure from the Materials Project or the Crystallography Open Database, with its cell estimated from like compounds, by learned potentials and a fit to DFT's volumes"}, "ground_state": {"method": "r²SCAN", "program": "dft", "energy_above_hull_meV_per_atom": 44}, "notes_on_the_results": {"notes": ["A run with spin–orbit coupling can settle in several states, so it was started both afresh and from the saved density of a run without the coupling. The start from the density gives the values with the coupling, since it ended 35 meV per Pu atom below the fresh start, which had a gap of 1.02 eV. These starts can't rule out a still lower state. Each run that read the density was on the DFT code, and its time includes a repeat of the run that saved it.", "By their coarse meshes of k-points, the list's energies can be several meV off.", "Spins are opposed in 3/4 of the Pu–Pu pairs at 3.83 Å and in half at 5.43 Å. The spins form (101) layers 1.2 to 3.6 Å apart, two up and two down.", "This is the lowest state found from ten collinear starts. The list's distances and energies, per Pu, are from rougher runs with fewer k-points, on the structure to which parallel spins first relaxed. With the two compared states relaxed and with the full k-points, this state lies 0.9 meV per Pu below parallel spins. The list leaves out further states, from −163 up. In the list, the state at 0 is a metal.", "Parallel spins gain 242 meV per Pu on leaving the crystal's symmetry, under which the electrons share a degenerate level's orbitals equally. That comes from filling some of those orbitals rather than others, together with the distortion, and mostly from the filling if the atoms hardly move. The comparison of the orders allows for it.", "Spin–orbit coupling, which the search of orders leaves out, splits an f shell's levels by itself, so the real crystal may gain nothing by distorting.", "In its magnetic order, a distortion strains the crystal by up to 0.6% and shifts atoms by up to 0.02 Å, which is averaged out in the structure that is given.", "The list is from before parallel spins gained 242 meV per Pu, so its differences hold much of that gain, and aren't couplings of the spins."]}}